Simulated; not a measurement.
{"formula": "Sr5Ge5Si2", "space_group": "C2/m", "property": "plasma frequency and Fermi velocity", "method": {"name": "r²SCAN", "program": "The DFT code and BoltzTraP2 26.3.1", "known_error": "In our tests on 28 metals, its plasma frequencies missed the measured ones by 13% in the median and were mostly too high, most of all in the magnets Fe and FeSn, at 1.7 and 2.6 times the measured."}, "notes": ["BoltzTraP2 interpolated the bands from 1224 irreducible k-points. The sums over the Fermi surface are at 300 K, without spin–orbit coupling. The plasma frequency is Drude's, unscreened. All electrons are taken to have one mean free path λ, which isn't calculated. Correlations that make electrons heavier are left out."], "structure": {"cell": {"a": 16.187, "b": 4.003, "c": 11.987, "beta": 124.29}, "sites": [["Sr", "2a", 0, 0, 0], ["Sr", "4i", 0.3118, 0, 0.4174], ["Sr", "4i", 0.3767, 0, 0.1803], ["Ge", "2c", 0, 0, 0.5], ["Ge", "4i", 0.07, 0, 0.3236], ["Ge", "4i", 0.3024, 0, 0.8648], ["Si", "4i", 0.3797, 0, 0.7433]], "relaxed_in": "r²SCAN", "starting_structure": "a calculated one from the Alexandria database"}, "values": {"plasma_frequency_eV": 2.86, "rms_fermi_velocity_1e5_m_per_s": 5.27, "resistivity_times_mean_free_path_1e-16_ohm_m2": 33.9, "lowest_plasma_frequency_eV": 1.29, "highest_plasma_frequency_eV": 4.44, "resistivity_times_mean_free_path_along_best_axis_1e-16_ohm_m2": 15.1, "resistivity_times_mean_free_path_along_worst_axis_1e-16_ohm_m2": 119}, "ground_state": {"method": "r²SCAN", "program": "dft", "energy_above_hull_meV_per_atom": 92, "magnetic_order": "none"}, "notes_on_the_results": {"notes": ["The plasma frequency is 4.44 eV along b, 1.79 at 5° from [10−1] and 1.29 at 15° from [101], with a root mean square of 2.86. On their own k-mesh, these sums have 0.30 states per eV and atom at the Fermi level.", "The resistivity times λ is 15.1 × 10⁻¹⁶ Ω m² along b, 71.6 at 11° from [10−1] and 119 at 9° from [101], with a harmonic mean of 33.9."]}, "run_times": {"this_property": ["r²SCAN single point with band energies, 7 runs (12 atoms, 144 k-points): from 13 s (bands at 69 k-points) to 39 s (bands at 1,224 k-points) on 16 vCPUs, summing to 2.8 min.", "BoltzTraP2, band interpolation and Boltzmann transport, 4 runs (12 atoms): from 2 s (6 bands, 69 irreducible k-points) to 5 s (7 bands, 1,224 irreducible k-points) on 4 vCPUs (AMD EPYC), summing to 12 s.", "Together these used 45 vCPU-minutes."]}}